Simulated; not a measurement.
{"formula": "SrMg2Sb2", "space_group": "P-3m1", "property": "self-trapping of a carrier as a small polaron", "of": {"carrier": "electron"}, "method": {"name": "r²SCAN+rVV10 supercell at one k-point, searched from several distortions in PBEsol, with the carrier's self-interaction avoided by taking its energy from an orbital of the distorted, neutral cell and its forces from a run with a twentieth of it", "program": "VASP 6.6.1, with our DFT code for the permittivities", "known_error": "In 34 cases in oxides and halides, of which only three were free holes, it agreed with measurement on whether a carrier traps itself."}, "notes": ["A starting distortion around a single atom was calculated for Sr and Mg, and for no other element.", "The values leave out spin–orbit coupling.", "The remaining notes are on the crystal's structure and ground state.", "The gap in r²SCAN+rVV10 is typically 20 to 30% too narrow, by our tests.", "With spin–orbit coupling a gap in r²SCAN+rVV10 is usually too narrow, so it needn't be nearer the real one than the gap without."], "structure": {"cell": {"a": 4.708, "c": 7.821}, "sites": [["Sr", "1a", 0, 0, 0], ["Mg", "2d", "1/3", "2/3", 0.3723], ["Sb", "2d", "1/3", "2/3", 0.7429]], "relaxed_in": "r²SCAN+rVV10", "starting_structure": "a measured one from the Crystallography Open Database"}, "values": {"trapping_energy_eV": 0.0}, "ground_state": {"method": "r²SCAN+rVV10", "program": "our DFT code", "energy_above_hull_meV_per_atom": 0, "magnetic_order": "none"}, "notes_on_the_results": {"notes": ["The supercell has 50 atoms, and its images lie 11.3 Å apart. In that cell, at one mean-value k-point, away from Γ, VASP relaxed two starting distortions with PBEsol, in which none bound the electron, and then the likeliest of them with r²SCAN+rVV10. In r²SCAN+rVV10, at that k-point, the undistorted cell's lowest empty orbital is 45% on Sr, 28% on Sb and 28% on Mg, counting only what lies within spheres about the atoms, which would miss much of it if it is s-like.", "No self-trapped electron was found. From the likeliest starting structure it spread too far to count as localised in both functionals, even when the forces that it exerts on the atoms were artificially increased. So the trapping energy is given as 0. A large polaron, wider than the cell, isn't ruled out."]}, "run_times": {"this_property": ["Our DFT code, r²SCAN single point, 2 runs (5 atoms): 5 s (75 k-points) and 7 s (288 k-points) on 4 vCPUs (AMD EPYC).", "Our DFT code, r²SCAN single point with band energies, 2 runs (5 atoms, 75 k-points): 6 s (bands at 22 k-points) and 9 s (bands at 68 k-points) on 4 vCPUs (AMD EPYC).", "Our DFT code, r²SCAN DFPT Γ-point phonons, permittivity and Born charges with their ground state (5 atoms, 144 k-points, 405-point k-mesh for the density and further k-points of its own for the field's response): 48 s on 16 vCPUs (Intel Xeon)."]}}